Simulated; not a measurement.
{"formula": "Nb3B2", "space_group": "P4/mbm", "property": "dilute substitutional solute", "of": {"solute": "Al"}, "method": {"name": "r²SCAN supercell, relaxed in a fixed cell and corrected for its strain", "program": "dft", "known_error": "In pure non-magnetic metals, plain r²SCAN missed 22 measured heats of solution by 0.13 eV on average and up to 0.5, 32 changes of volume by 0.6 Å³ and up to 3.8, with transition metals' the worst, and 18 bindings with a vacancy by 0.07 eV and up to 0.2, and all three heats at saturation were 0.3 to 0.7 eV too high; no compound was checked."}, "notes": ["One atom of Al took the place of one of Nb or B in a supercell of 60 atoms that repeats every 9.4 Å, and the atoms were relaxed in the fixed cell. Each of three unlike sites was calculated.", "No site between the atoms was calculated. Each relaxation kept its starting symmetry, so a lower form with less would have been missed. Zero-point motion and the entropy of vibrations are left out.", "An element's sites are numbered in the order in which the structure lists them."], "structure": {"cell": {"a": 6.206, "c": 3.296}, "sites": [["Nb", "2a", 0, 0, 0], ["Nb", "4h", 0.1784, 0.6784, 0.5], ["B", "4g", 0.3946, 0.8946, 0]], "relaxed_in": "r²SCAN", "starting_structure": "a calculated one from the Materials Project"}, "values": {"replaces": "Nb", "site": ["Nb", "2a", 0, 0, 0], "heat_of_solution_from_its_element_eV": 0.2, "chemical_potential_of_the_replaced_atom_for_that_heat_from_its_element_eV": -0.16, "heat_of_solution_at_saturation_eV": 0.93, "change_of_volume_Å3_per_solute_atom": -3.1}, "ground_state": {"method": "r²SCAN", "program": "dft", "energy_above_hull_meV_per_atom": 0, "magnetic_order": "none"}, "notes_on_the_results": {"notes": ["Its heat of solution on Nb1 is 0.20 eV, counted from fcc Al (space group Fm-3m). That is for the growth of the host that favours the solute most, with a chemical potential, counted from the element at 0 K, of −0.16 eV for Nb, in equilibrium with solid NbB from the Materials Project. It would be 0.48 eV on B and 2.34 eV on Nb2, in the growth that favours each. So those differences aren't site preferences. In a growth in which the host is poorest in Nb, the Al prefers the site of Nb1 to that of B by 0.52 eV. In a growth in which the host is poorest in B, the Al prefers the site of Nb1 to that of B by 0.12 eV. At saturation the heat on Nb1 is 0.93 eV, with chemical potentials, counted from the elements at 0 K, of −0.72 eV for Al and −0.16 eV for Nb, in equilibrium with solid NbB from the Materials Project and solid Nb₂Al from the Materials Project. The higher that is, the less dissolves.", "Relaxing moves the nearest atoms: 4 B by under 0.01 Å on average; 8 Nb by 0.01 Å outwards on average. By the cell's stress and the host's bulk modulus, each atom of Al would shrink the crystal by 3.1 Å³, or 24% of a mean atom's volume. No moment was put on the solute."]}, "run_times": {"this_property": ["Choice of a supercell: 2 s on 16 vCPUs (AMD EPYC).", "r²SCAN single point, 9 runs: from 25 s (10 atoms, 1,080 k-points) to 4.3 min (60 atoms, 180 k-points) on 16 vCPUs (AMD EPYC), summing to 16 min.", "r²SCAN relaxation in a fixed cell, 6 runs (60 atoms, 24 k-points): from 29 s to 93 s (both of those: 5 steps) on 16 vCPUs (AMD EPYC), summing to 5.2 min.", "Together these used 5.7 vCPU-hours.", "Its runs, timed or not, include those on the perfect crystal, but not any shared ones behind its elements' energies and its competing phases."]}}